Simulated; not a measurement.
{"formula": "AlP", "space_group": "F-43m", "property": "a dopant's or impurity's charge states, levels and formation energy", "of": {"defect": "interstitial Pt"}, "series": ["Guests between the atoms in AlP (F-43m)", "Pt between the atoms in different crystals"], "results": {"r²SCAN": {"method": {"name": "r²SCAN supercell at one k-point, searched from several starting structures in PBEsol, corrected for its size, and set against HSE06's band edges, with the energies of the states that are stable or nearly so from a larger supercell of 128 atoms", "program": "VASP 6.6.1 for the supercells and the alignment of the band edges, and our DFT code for the host's permittivities, gap in HSE06 and competing phases, with our own scripts for the search, the relaxations and the size correction", "known_error": "As it's run here, against 10 measured levels of interstitials (all in Si or Ge), this method was 0.08 eV off on average, or 7% of the gap (18% at worst), where guessing mid-gap is 27% off. Any that it didn't find in the gap (2) count as at its edge. That passed our mark. As it's run here, against 33 measured levels of 4d and 5d metals on a site (21 in Si or Ge), this method was 0.18 eV off on average, or 14% of the gap (35% at worst), and mostly too high, where guessing mid-gap is 26% off. Any that it didn't find in the gap (5) count as at its edge. That passed our mark. The tests of the method as it's run here weren't blind: the calculation, and our rules for which values count, were refined after results on those cases had been seen, though nothing was fitted to them. Formation energies were checked only for 8 interstitial 3d metals in Si, and were 0.43 eV (16%) from measured ones on average, and mostly too low.", "formation_energies": "They are VASP's, all raised by 0.01 eV, which is our DFT code's difference from it on single points at a charge of 0, each with its own elements. That is because VASP's PAW files here are lighter."}, "values": {"host_band_gap_in_HSE06_eV": 2.28, "stable_charges": [2, 1, 0], "transition_levels": [{"charges": "+2/+1", "above_valence_band_eV": 0.2, "below_conduction_band_eV": 2.09}, {"charges": "+1/0", "above_valence_band_eV": 0.63, "below_conduction_band_eV": 1.65}], "formation_energy_with_fermi_level_at_valence_band_top_eV": {"+3": 2.25, "+2": 1.83, "+1": 2.03, "0": 2.66, "-1": 5.5}, "formation_energy_with_fermi_level_in_mid_gap_eV": 2.66, "growth_for_these_energies": {"favours_the_defect": "most", "chemical_potentials_from_elements_at_0_K_eV": {"Pt": -1.29}, "in_equilibrium_with": ["solid PtP₂ from the Materials Project", "solid Pt₂Al₃ from the Materials Project"]}, "unpaired_electrons": {"+2": 0, "+1": 1, "0": 0}, "capture_of_a_carrier": {"charge_before": 1, "captures": "electron", "zero_phonon_line_eV": 1.65, "relaxation_energy_eV": 0.3, "mean_phonon_energy_meV": 41, "huang_rhys_factor": 7.4, "classical_barrier_to_nonradiative_capture_eV": 1.49, "emission_peak_if_radiative_eV": 1.35, "emission_width_at_300_K_eV": 0.32}}, "bader_charges": {"method": "Bader's partition of r²SCAN's density in our DFT code, on VASP's structures and spins, in units of e. They are usually much smaller than formal charges.", "by_the_cell's_charge": {"+2": {"guest": -1.0, "nearest_neighbours": [{"element": "Al", "count": 2, "mean_charge": 2.2, "in_the_perfect_crystal": 2.21}, {"element": "P", "count": 3, "mean_charge": -1.56, "in_the_perfect_crystal": -2.21}]}, "+1": {"guest": -1.07, "nearest_neighbours": [{"element": "Al", "count": 3, "mean_charge": 2.22, "in_the_perfect_crystal": 2.21}, {"element": "P", "count": 3, "mean_charge": -1.7, "in_the_perfect_crystal": -2.21}]}, "0": {"guest": -1.05, "nearest_neighbours": [{"element": "Al", "count": 3, "mean_charge": 2.23, "in_the_perfect_crystal": 2.21}, {"element": "P", "count": 4, "mean_charge": -1.98, "in_the_perfect_crystal": -2.21}]}}}, "second_code": {"method": "Our DFT code repeated the stable states in r²SCAN as single points on VASP's structures and spins, with its own PAW files and its own energies of the elements. It then searched each for a lower electronic state, with the spin free and the atoms held. The structures, the band edges, any change in a larger supercell and any hydrogen-like estimate are taken from the first calculation, so those aren't checked.", "levels_above_valence_band": {"(+2/+1)": {"VASP_eV": 0.2, "dft_eV": 0.2, "difference_as_percent_of_the_gap": 0.3}, "(+1/0)": {"VASP_eV": 0.63, "dft_eV": 0.62, "difference_as_percent_of_the_gap": -0.3}}, "formation_energy_from_the_elements_in_mid_gap": {"VASP_eV": 1.36, "dft_eV": 1.37, "difference_as_percent": 0.7}, "search_by_charge": {"+2": "It found no state more than 0.05 eV lower.", "+1": "It found no state more than 0.05 eV lower.", "0": "It found no state more than 0.05 eV lower."}}, "g0w0": {"method": "Our DFT code ran G₀W₀ from r²SCAN, without spin–orbit coupling, on the host's own cell, with a k-mesh of 4×4×4, and on the defect's closed shells, with the supercell's 54 sites and one k-point. A closed shell's quasiparticle gives the level with the atoms held, and our own code corrects that for the cell's size, taking its charge as a point. VASP's energy of the relaxation that follows is added where an electron leaves, and subtracted where one arrives. A level that takes several electrons at once is the mean of its steps. These levels weren't converged in the cell's size or checked against measurements, and a d or f level can depend strongly on the functional from which G₀W₀ starts.", "host's_gap_eV": 2.67, "levels": {"(+2/+1)": {"r²SCAN's_level_as_percent_of_HSE06's_gap": 9, "G₀W₀'s_level_above_its_valence_band_eV": 0.26, "as_percent_of_its_gap": 10, "steps": [{"from_charge": 2, "to_charge": 1, "G₀W₀'s_level_with_the_atoms_held_eV": 0.4, "r²SCAN's_relaxation_energy_eV": 0.16, "change_in_a_larger_supercell_eV": 0.03}]}, "(+1/0)": {"r²SCAN's_level_as_percent_of_HSE06's_gap": 28, "G₀W₀'s_level_above_its_valence_band_eV": 0.62, "as_percent_of_its_gap": 23, "steps": [{"from_charge": 0, "to_charge": 1, "G₀W₀'s_level_with_the_atoms_held_eV": 0.29, "r²SCAN's_relaxation_energy_eV": 0.35, "change_in_a_larger_supercell_eV": -0.02}]}}}}, "HSE06": {"method": {"name": "HSE06 supercell at one k-point, with the atoms relaxed from where r²SCAN left them after a search in PBEsol, and corrected for its size, with r²SCAN's changes of energy in a larger supercell of 128 atoms", "program": "Our DFT code, after the semilocal runs in VASP 6.6.1, with our own scripts for the search, the relaxations and the size correction", "known_error": "As it's run here, against 9 measured levels of interstitials (all in Si or Ge), this method was 0.13 eV off on average, or 12% of the gap (28% at worst), where guessing mid-gap is 26% off. Any that it didn't find in the gap (2) count as at its edge. That missed our pass mark, since it lacked over a fifth of the levels. It gave no value for 1 more. As it's run here, against 33 measured levels of 4d and 5d metals on a site (21 in Si or Ge), this method was 0.12 eV off on average, or 10% of the gap (32% at worst), and mostly too high, where guessing mid-gap is 26% off. Any that it didn't find in the gap (6) count as at its edge. That passed our mark. The tests of the method as it's run here weren't blind: the calculation, and our rules for which values count, were refined after results on those cases had been seen, though nothing was fitted to them."}, "values": {"host_band_gap_eV": 2.28, "stable_charges": [2, 1, 0], "transition_levels": [{"charges": "+2/+1", "above_valence_band_eV": 0.11, "below_conduction_band_eV": 2.18}, {"charges": "+1/0", "above_valence_band_eV": 0.5, "below_conduction_band_eV": 1.78}], "capture_of_a_carrier": {"charge_before": 1, "captures": "electron", "zero_phonon_line_eV": 1.78, "relaxation_energy_eV": 0.29, "mean_phonon_energy_meV": 39, "huang_rhys_factor": null, "classical_barrier_to_nonradiative_capture_eV": 1.88, "emission_peak_if_radiative_eV": 1.49, "emission_width_at_300_K_eV": 0.32}}}, "DD-RSH-CAM": {"method": {"name": "DD-RSH-CAM supercell at one k-point, with the atoms relaxed from where r²SCAN left them after a search in PBEsol, and corrected for its size, with r²SCAN's changes of energy in a larger supercell of 128 atoms", "program": "Our DFT code, after the semilocal runs in VASP 6.6.1, with our own scripts for the search, the relaxations and the size correction", "known_error": "As it's run here, against 9 measured levels of interstitials (all in Si or Ge), this method was 0.23 eV off on average, or 20% of the gap (54% at worst), and mostly too high, where guessing mid-gap is 26% off. Any that it didn't find in the gap (2) count as at its edge. That missed our pass mark, since it lacked over a fifth of the levels. It gave no value for 1 more. As it's run here, against 31 measured levels of 4d and 5d metals on a site (21 in Si or Ge), this method was 0.17 eV off on average, or 13% of the gap (32% at worst), and mostly too high, where guessing mid-gap is 25% off. Any that it didn't find in the gap (6) count as at its edge. That passed our mark. It gave no value for 2 more. The tests of the method as it's run here weren't blind: the calculation, and our rules for which values count, were refined after results on those cases had been seen, though nothing was fitted to them."}, "values": {"host_band_gap_eV": 2.49, "stable_charges": [2, 1, 0], "transition_levels": [{"charges": "+2/+1", "above_valence_band_eV": 0.2, "below_conduction_band_eV": 2.29}, {"charges": "+1/0", "above_valence_band_eV": 0.61, "below_conduction_band_eV": 1.88}], "capture_of_a_carrier": {"charge_before": 1, "captures": "electron", "zero_phonon_line_eV": 1.88, "relaxation_energy_eV": 0.28, "mean_phonon_energy_meV": 40, "huang_rhys_factor": null, "classical_barrier_to_nonradiative_capture_eV": 2.29, "emission_peak_if_radiative_eV": 1.6, "emission_width_at_300_K_eV": 0.31}}}}, "agreement": "The functionals r²SCAN, HSE06 and DD-RSH-CAM agree that this defect can turn positive (a donor level), and that it is stable at a charge of +2, +1 and 0. A level counts here however deep it is, and needn't dope the crystal. Of the levels that can be compared, (+1/0) differs most: r²SCAN, HSE06 and DD-RSH-CAM put it 28%, 22% and 24% of the way up their gaps, and differ by 6% of the gap. These results aren't independent: the hybrids start from r²SCAN's structures and spins, or from each other's, and try no other charge, and r²SCAN takes HSE06's band edges.", "formation_energy_from_the_elements_in_mid_gap": {"about": "The guest comes from its element at 0 K, and any atom that it replaces returns to its own, so no compound limits their chemical potentials. The Fermi level is in the middle of HSE06's gap, and each method has its own lowest charge there. The elements have r²SCAN's structures and magnetic orders in each method, but for weak moments and moves worth under 0.05 eV, and any change that r²SCAN found in a larger supercell is added in each. Unless it's noted otherwise, the r²SCAN and rev-vdW-DF2 values are VASP's, shifted by our DFT code's difference from it on single points in r²SCAN. The HSE06 value comes from the same code and supercells as its levels, with no dispersion forces. The rev-vdW-DF2 value comes from single points in VASP on r²SCAN's structures and spins, at each charge within 0.5 eV of the lowest in r²SCAN. HSE06's and rev-vdW-DF2's formation energies haven't been checked against measurements. HSE06's value rests on elemental Pt, and a hybrid is poorly suited to a metal with partly filled d bands.", "r²SCAN": {"program": "VASP, shifted towards our DFT code", "charge": 0, "energy_eV": 1.37}, "HSE06": {"program": "our DFT code", "charge": 0, "energy_eV": 1.08, "by_charge_with_fermi_level_at_valence_band_top_eV": {"+2": 0.47, "+1": 0.58, "0": 1.08}}, "rev-vdW-DF2": {"program": "VASP, shifted towards our DFT code", "charge": 0, "energy_eV": 1.45}, "agreement": {"on_the_sign": "they agree", "spread_eV": 0.37, "spread_as_percent_of_the_mean_size": 28}}, "explaining_quantities": {"about": "These are for the first supercell, and the charges that came out stable, except those whose energy is only an estimate. Each functional relaxes from the last one's structure, and stops once it's predicted to gain under 8 meV more (16 in r²SCAN, after its first step), so distances may be a few hundredths of an Å off its own minimum, or still the last one's. One k-point can split bonds that should be equal, by as much as 6% for a soft centre in a narrow gap, and so a splitting of that size doesn't show a real distortion. A guest's move off its site may be false too. Orbitals are Kohn–Sham ones at the supercell's one k-point, which misses the band edges, and count from that functional's own valence-band top with no correction for the cell's charge, so they aren't transition levels. The nearest atoms needn't all be bonded.", "host_band_edges_on_r²SCAN's_structure_with_the_mean_potentials_aligned": {"r²SCAN": {"valence_band_top_eV": 0.0, "conduction_band_bottom_eV": 1.93}, "HSE06": {"valence_band_top_eV": -0.3, "conduction_band_bottom_eV": 1.98}}, "host_static_permittivity_in_r²SCAN_principal_values": [9.5, 9.5, 9.5], "r²SCAN": {"moments_and_shares": "within VASP's atomic spheres", "by_charge": {"+2": {"nearest_atoms_Å": {"P": [2.2, 2.45, 2.47], "Al": [2.45, 2.48]}, "largest_move_of_a_host_atom_Å": 0.33, "the_cell's_moment_μB": 0, "highest_filled_orbital": {"eV": -0.19, "percent_on_the_guest": 26}, "lowest_empty_orbital": {"eV": 0.44, "percent_on_the_guest": 30}}, "+1": {"nearest_atoms_Å": {"P": [2.32, 2.38, 2.41], "Al": [2.47, 2.49, 2.53]}, "largest_move_of_a_host_atom_Å": 0.18, "the_cell's_moment_μB": 1, "moment_on_the_guest_μB": 0.21, "highest_filled_orbital": {"eV": 0.17, "percent_on_the_guest": 28}, "lowest_empty_orbital": {"eV": 0.65, "percent_on_the_guest": 38}}, "0": {"no_atom_moved_in_this_functional": true, "nearest_atoms_Å": {"P": [2.39, 2.41, 2.47, 2.78], "Al": [2.47, 2.58, 2.62, 2.96]}, "largest_move_of_a_host_atom_Å": 0.2, "the_cell's_moment_μB": 0, "highest_filled_orbital": {"eV": 0.28, "percent_on_the_guest": 34}, "lowest_empty_orbital": {"eV": 2.43, "percent_on_the_guest": 21}}}}, "HSE06": {"moments_and_shares": "Hirshfeld's and Voronoi's, in our DFT code", "by_charge": {"+2": {"nearest_atoms_Å": {"P": [2.17, 2.46, 2.47], "Al": [2.47, 2.48]}, "largest_move_of_a_host_atom_Å": 0.34, "the_cell's_moment_μB": 0, "highest_filled_orbital": {"eV": -0.26, "percent_on_the_guest": 12}, "lowest_empty_orbital": {"eV": 0.93, "percent_on_the_guest": 16}}, "+1": {"nearest_atoms_Å": {"P": [2.32, 2.39, 2.41], "Al": [2.48, 2.51, 2.54]}, "largest_move_of_a_host_atom_Å": 0.19, "the_cell's_moment_μB": 1, "moment_on_the_guest_μB": 0.23, "highest_filled_orbital": {"eV": 0.12, "percent_on_the_guest": 13}, "lowest_empty_orbital": {"eV": 1.04, "percent_on_the_guest": 20}}, "0": {"no_atom_moved_in_this_functional": true, "nearest_atoms_Å": {"P": [2.39, 2.41, 2.47, 2.78], "Al": [2.47, 2.58, 2.62, 2.96]}, "largest_move_of_a_host_atom_Å": 0.2, "the_cell's_moment_μB": 0, "highest_filled_orbital": {"eV": 0.23, "percent_on_the_guest": 16}, "lowest_empty_orbital": {"eV": 2.83, "percent_on_the_guest": 4}}}}, "DD-RSH-CAM": {"moments_and_shares": "Hirshfeld's and Voronoi's, in our DFT code", "by_charge": {"+2": {"nearest_atoms_Å": {"P": [2.17, 2.46, 2.47], "Al": [2.46, 2.48]}, "largest_move_of_a_host_atom_Å": 0.33, "the_cell's_moment_μB": 0, "highest_filled_orbital": {"eV": -0.28, "percent_on_the_guest": 11}, "lowest_empty_orbital": {"eV": 1.16, "percent_on_the_guest": 15}}, "+1": {"nearest_atoms_Å": {"P": [2.32, 2.39, 2.41], "Al": [2.47, 2.5, 2.54]}, "largest_move_of_a_host_atom_Å": 0.18, "the_cell's_moment_μB": 1, "moment_on_the_guest_μB": 0.24, "highest_filled_orbital": {"eV": 0.07, "percent_on_the_guest": 11}, "lowest_empty_orbital": {"eV": 1.28, "percent_on_the_guest": 19}}, "0": {"nearest_atoms_Å": {"P": [2.38, 2.4, 2.47, 2.8], "Al": [2.46, 2.58, 2.62, 2.98]}, "largest_move_of_a_host_atom_Å": 0.2, "the_cell's_moment_μB": 0, "highest_filled_orbital": {"eV": 0.19, "percent_on_the_guest": 14}, "lowest_empty_orbital": {"eV": 3.05, "percent_on_the_guest": 3}}}}}, "structure": {"host": {"relaxed_in": "r²SCAN", "relaxed_by": "our DFT code", "cell": {"a": 5.478}, "sites": [["Al", "4a", 0, 0, 0], ["P", "4c", 0.25, 0.25, 0.25]], "starting_structure": "a measured one from the Crystallography Open Database"}, "defect_in_r²SCAN": {"supercell_vectors_Å": [[-8.218, 0.0, 8.218], [0.0, 8.218, 8.218], [-8.218, 8.218, 0.0]], "the_16_nearest_atoms_from_the_guest_by_charge_Å": {"+2": [["P", -0.74, -1.89, -0.87], ["P", -0.73, 1.22, 1.99], ["Al", -2.36, -0.02, 0.67], ["P", 2.01, 1.19, -0.79], ["Al", 0.66, -0.06, -2.39], ["Al", 0.58, 2.67, 0.55], ["P", 1.95, -1.58, 1.91], ["Al", 0.66, -3.07, 0.61], ["Al", 0.61, -0.22, 3.34], ["Al", 3.38, -0.22, 0.57], ["P", -3.58, 1.21, -0.87], ["P", -0.83, 1.21, -3.62], ["Al", -2.16, 2.55, -2.2], ["P", -0.8, 3.93, -0.85], ["P", -3.54, -1.59, 1.91], ["P", 1.93, -1.61, -3.58]], "+1": [["P", 0.83, -0.91, 1.97], ["P", -2.01, -0.89, -0.92], ["P", 0.87, 2.03, -0.96], ["Al", 2.38, 0.59, 0.36], ["Al", -0.53, -2.39, 0.41], ["Al", -0.47, 0.56, -2.42], ["P", -1.87, 1.9, 1.8], ["Al", -0.53, 0.54, 3.24], ["Al", -3.31, 0.54, 0.45], ["Al", -0.52, 3.34, 0.45], ["P", 3.63, -0.86, -0.95], ["P", 0.87, -3.63, -0.95], ["P", 0.87, -0.86, -3.69], ["Al", 2.22, -2.22, -2.3], ["P", 3.61, 1.9, 1.83], ["P", -1.9, -3.63, 1.84]], "0": [["P", 1.27, -1.08, 1.72], ["P", -1.73, -1.04, -1.3], ["Al", -0.21, -2.45, 0.2], ["P", 1.16, 1.8, -1.23], ["Al", 2.55, 0.33, 0.2], ["Al", -0.24, 0.34, -2.59], ["P", -1.57, 1.71, 1.54], ["Al", -0.19, 0.32, 2.94], ["Al", -2.98, 0.33, 0.16], ["Al", -0.22, 3.12, 0.17], ["P", 1.15, -3.78, -1.18], ["P", 3.89, -1.03, -1.18], ["P", 1.15, -1.03, -3.92], ["Al", 2.51, -2.4, -2.55], ["P", -1.59, -3.78, 1.56], ["P", 3.89, 1.71, 1.57]]}}}, "notes": {"on all the methods": ["Charges from +4 to −2 were calculated, in a supercell of 54 atoms whose images lie 11.6 Å apart. There, at one mean-value k-point, away from Γ, VASP relaxed 127 defect structures with PBEsol, and then, with r²SCAN, the best at each charge that the defect held. A relaxation stops, often at its first step in the second functional, once it is predicted to gain under 4 meV more in the first or 8 meV in the second (16 after its first step), and that gain is counted. One that runs out of steps may have up to 50 meV left. The size correction (after Kumagai and Oba) uses a static permittivity of 9.5. Of the structures in PBEsol, 88 began from random places, at charges of +3, +2, +1 and 0, and six of these came to no usable end. An earlier best structure at each such charge was also relaxed further in PBEsol, towards a tolerance of 0.2 meV. Where PBEsol left other forms near the best there, the lowest few were relaxed in r²SCAN too. Last, seven in PBEsol began from the best structure of a nearby charge. That stage, with its finds carried to nearby charges, lowered the first supercell's own state by 0.19 eV at +2. Since the first supercell's size can decide between close structures, four more of them, at charges of +2, +1 and 0, were relaxed in r²SCAN in a larger one too. No clearly lower state came of that.", "Only its likeliest places and some random ones were calculated, so a lower one may have been missed.", "A guest that takes a host atom's site, and leaves that atom between the others, can count as this defect too, but the search often misses such forms. The values aren't compared with those of the two as separate defects, which may cost less.", "Only the nearest neighbours are listed, so longer bonds may be left out.", "Every value leaves out spin–orbit coupling, which in r²SCAN narrows the host's gap by 0.02 eV (1%). It is strong in the 5d shell of Pt, so any level or spin that involves that shell is less sure.", "The host was relaxed with its symmetry kept. On a coarser k-mesh that both codes took, VASP's gap with the supercell's PAW files differs from our DFT code's in HSE06 by +0.004 eV (+0.2%), and in DD-RSH-CAM by +0.014 eV (+0.6%).", "DD-RSH-CAM's share of exact exchange comes from the electronic permittivity in r²SCAN, and wasn't made self-consistent. Fitted to the screening in the random-phase approximation on r²SCAN's bands, its inverse range is 1.23 Å⁻¹.", "The search can still miss a lower structure. In 91 settled defects of a random sample, twelve further random starting structures at each charge that they held lowered the least energy at some Fermi level by over 0.1 eV in 11, in r²SCAN's first supercell. The median of those falls was 0.4 eV (17% of the gap), and the largest 1.9 eV. Counting unstable charges too, 27 of 424 states fell by over 0.1 eV. This record's search had one more round than was tested there, and how often that still misses a structure wasn't measured.", "At a charge of +2, the search's last stage replaced its earlier state, for a gain of under 0.5 eV. That earlier state could still be the lower in a larger supercell or a hybrid.", "To scale any error here, 0.1 eV is 4.4% of this crystal's gap in HSE06. The tests and other runs of ours that the methods' notes cite mostly used earlier builds of the programs."], "on r²SCAN": ["Aligned by the mean electrostatic potential, HSE06's valence-band top lies 0.30 eV below r²SCAN's, and its conduction-band bottom 0.05 eV above r²SCAN's, whose gap is 1.93 eV with the supercell's settings. Unless it is said below, a deep level stays put while those edges move, so its depth changes by that edge's shift.", "With r²SCAN, VASP also relaxed the states that are stable or nearly so in a larger supercell, of 128 atoms whose images lie 15.5 Å apart, and corrected them likewise. That changed their energies by +0.02 eV at +2, +0.05 eV at +1 and +0.03 eV at 0. The results include those changes, while the structures and the relaxation that follows a capture are the first cell's. Any other charge takes the change of the nearest one that was repeated. Counting from the valence-band top, the first cell alone gave (+2/+1) at 0.17 eV; (+1/0) at 0.65 eV.", "At a charge of +2, it has 3 P at 2.20 to 2.47 Å and 2 Al at 2.45 to 2.48 Å. At a charge of +1, with one unpaired electron and 57% of the atoms' spin on one Pt and one P, it has 3 P at 2.32 to 2.41 Å and 3 Al at 2.47 to 2.53 Å. At a charge of 0, it has 4 P at 2.39 to 2.78 Å and 3 Al at 2.47 to 2.62 Å.", "From its element at 0 K, whatever else that would form, it costs 1.29 eV less.", "At a charge of +1 the defect can capture an electron from the conduction-band bottom, which frees 1.65 eV. The atoms then move, by 3.6 amu^½ Å in mass-weighted distance, and give 0.30 eV to phonons, so the emission peaks at 1.35 eV. Of that relaxation, 0.05 eV is the correction for the cell's size, mostly for the ions' polarisation beyond it. The motion and its forces are only those within the cell. By the forces that set off that motion, the phonons' mean energy is 41 meV, and so the Huang–Rhys factor is 7.4. That makes the band 0.26 eV wide at half its height in the cold, and 0.32 eV at 300 K. The two states' parabolas cross 1.5 eV up, which is the classical barrier to capture without light. Any error in HSE06's gap passes into these energies. Stiff modes rule the phonons' mean energy, so the Huang–Rhys factor is a lower bound. This isn't the light of a transition within Pt's own d or f shells, which wasn't calculated. In our tests of an earlier version of this method in GaN, emission peaks were 0.15 to 0.9 eV too low, or 4 to 26% of its gap.", "Where Pt has a partly filled d or f shell, its levels are less sure, since r²SCAN misplaces such a shell. That near the valence-band top, and at so high a charge, (+2/+1) may not lie in the gap at all, given the error of the correction for the cell's size.", "With the Fermi level at the valence-band top, the formation energy is 3.37 eV at a charge of +4 and 8.38 eV at −2. By these runs those charges are never stable, and in a larger cell the defect may not keep them.", "At a charge of +3, where it isn't stable, the last carriers may be the band's own, which only so small a cell holds near the defect. The size correction reaches 2.0 eV in the first supercell, so the energy at a charge of +3 is less sure. The level (+2/+1) lies inside r²SCAN's own valence band, and would leave the gap if it moved with that edge to HSE06's.", "The chemical potentials rest on energies at 0 K in r²SCAN, by our DFT code, of the elements, the host and any competing phases, each relaxed within its symmetry and searched for lower magnetic states in small cells. Those phases were picked from lists of known and predicted crystals by earlier calculations and learned potentials' estimates, so one may have been missed. Unmeasured cells that seem to be only the host with a little of the guest weren't counted."], "on HSE06": ["Our DFT code then relaxed the perfect cell and eight of the defect's structures in HSE06, on the same lattice. The perfect cell's atoms hardly moved. The valence-band top is the perfect cell's highest level, moved by HSE06's step from its k-point to the true top, and the gap of 2.3 eV is HSE06's by our DFT code.", "At each structure's end our DFT code searched for a lower electronic state, with the net spin free. The atoms were held in that search, so it can miss a state that is lower only once they have moved. For the states that count it found none more than 0.03 eV lower.", "With r²SCAN, VASP also relaxed the states that are stable or nearly so in a larger supercell, of 128 atoms whose images lie 15.5 Å apart, and corrected them likewise. That changed their energies by +0.02 eV at +2, +0.05 eV at +1 and +0.03 eV at 0. HSE06 wasn't run in that cell, and its energies at those charges are given the same changes. Any other charge takes the change of the nearest one that was repeated.", "As the Fermi level rises through the gap, the defect's charge goes from +2 to +1, then 0. (+2/+1) lies 0.11 eV above the valence-band top and 2.18 eV below the conduction-band bottom. (+1/0) lies 0.50 eV above the valence-band top and 1.78 eV below the conduction-band bottom. No negative state was found to be stable in the gap.", "Counting from the valence-band top, the study from r²SCAN's energies, in the same gap, has (+2/+1) at 0.20 eV; (+1/0) at 0.63 eV.", "At a charge of +2, it has 3 P at 2.17 to 2.47 Å and 2 Al at 2.48 Å. At a charge of +1, with one unpaired electron and 59% of the atoms' spin on two P and one Pt, it has 3 P at 2.32 to 2.41 Å and 3 Al at 2.48 to 2.54 Å. At a charge of 0, it has 4 P at 2.39 to 2.78 Å and 3 Al at 2.47 to 2.62 Å.", "The defect's own relaxation in HSE06 gained 0.03 eV at +4, 0.03 eV at +3, 0.03 eV at +2, 0.02 eV at +1, 0.00 eV at 0, 0.00 eV at −1 and 0.02 eV at −2.", "At a charge of +1 the defect can capture an electron from the conduction-band bottom, which frees 1.78 eV. The atoms then move, by 5.7 amu^½ Å in mass-weighted distance, and give 0.29 eV to phonons, so the emission peaks at 1.49 eV. Of that relaxation, 0.06 eV is the correction for the cell's size, mostly for the ions' polarisation beyond it. The motion and its forces are only those within the cell. By the forces that set off that motion, the phonons' mean energy is 39 meV. That makes the band 0.25 eV wide at half its height in the cold, and 0.32 eV at 300 K. The two states' parabolas cross 1.9 eV up, which is the classical barrier to capture without light. Any error in HSE06's gap passes into these energies. Stiff modes rule the phonons' mean energy, and far softer ones the atoms' motion, so that Huang–Rhys factor can't be trusted. This isn't the light of a transition within Pt's own d or f shells, which wasn't calculated. This hybrid's light, as it's calculated here, wasn't checked against measurement.", "Where Pt has a partly filled d or f shell, its levels are less sure, since its starting structures and spins come from semilocal functionals, and a hybrid too can misplace such a shell. That near the valence-band top, and at so high a charge, (+2/+1) may not lie in the gap at all, given the error of the correction for the cell's size."], "on DD-RSH-CAM": ["Our DFT code then relaxed the perfect cell and eight of the defect's structures in DD-RSH-CAM, on the same lattice. The perfect cell's atoms hardly moved. The valence-band top is the perfect cell's highest level, moved by DD-RSH-CAM's step from its k-point to the true top, and the gap of 2.5 eV is DD-RSH-CAM's by our DFT code. DD-RSH-CAM's share of exact exchange falls from 100% at short range to 14% at long range, which is the inverse of the crystal's electronic permittivity, and is half way between at 0.4 Å.", "At each structure's end our DFT code searched for a lower electronic state, with the net spin free. The atoms were held in that search, so it can miss a state that is lower only once they have moved. For the states that count it found none more than 0.03 eV lower.", "With r²SCAN, VASP also relaxed the states that are stable or nearly so in a larger supercell, of 128 atoms whose images lie 15.5 Å apart, and corrected them likewise. That changed their energies by +0.02 eV at +2, +0.05 eV at +1 and +0.03 eV at 0. DD-RSH-CAM wasn't run in that cell, and its energies at those charges are given the same changes. Any other charge takes the change of the nearest one that was repeated.", "As the Fermi level rises through the gap, the defect's charge goes from +2 to +1, then 0. (+2/+1) lies 0.20 eV above the valence-band top and 2.29 eV below the conduction-band bottom. (+1/0) lies 0.61 eV above the valence-band top and 1.88 eV below the conduction-band bottom. No negative state was found to be stable in the gap (though the crossing (0/−1) lies only 0.47 eV inside the conduction band).", "Counting from the valence-band top, the study from r²SCAN's energies, in HSE06's gap of 2.3 eV, has (+2/+1) at 0.20 eV; (+1/0) at 0.63 eV. That puts (+2/+1) 2.09 eV and (+1/0) 1.65 eV below HSE06's conduction-band bottom.", "At a charge of +2, it has 3 P at 2.17 to 2.47 Å and 2 Al at 2.47 Å. At a charge of +1, with one unpaired electron and 60% of the atoms' spin on two P and one Pt, it has 3 P at 2.32 to 2.41 Å and 3 Al at 2.47 to 2.54 Å. At a charge of 0, it has 4 P at 2.38 to 2.80 Å and 3 Al at 2.46 to 2.62 Å.", "The defect's own relaxation in DD-RSH-CAM gained 0.03 eV at +4, 0.03 eV at +3, 0.03 eV at +2, 0.02 eV at +1, 0.01 eV at 0, 0.01 eV at −1 and 0.01 eV at −2.", "At a charge of +1 the defect can capture an electron from the conduction-band bottom, which frees 1.88 eV. The atoms then move, by 5.0 amu^½ Å in mass-weighted distance, and give 0.28 eV to phonons, so the emission peaks at 1.60 eV. Of that relaxation, 0.06 eV is the correction for the cell's size, mostly for the ions' polarisation beyond it. The motion and its forces are only those within the cell. By the forces that set off that motion, the phonons' mean energy is 40 meV. That makes the band 0.25 eV wide at half its height in the cold, and 0.31 eV at 300 K. The two states' parabolas cross 2.3 eV up, which is the classical barrier to capture without light. Any error in DD-RSH-CAM's gap passes into these energies. Stiff modes rule the phonons' mean energy, and far softer ones the atoms' motion, so that Huang–Rhys factor can't be trusted. This isn't the light of a transition within Pt's own d or f shells, which wasn't calculated. This hybrid's light, as it's calculated here, wasn't checked against measurement.", "Where Pt has a partly filled d or f shell, its levels are less sure, since its starting structures and spins come from semilocal functionals, and a hybrid too can misplace such a shell. That near the valence-band top, and at so high a charge, (+2/+1) may not lie in the gap at all, given the error of the correction for the cell's size."]}, "run_times": ["HSE06 single point, with a search for lower states, in our DFT code, 2 runs (54 to 55 atoms): 127 to 373 s each on 8 vCPUs (Intel Xeon).", "HSE06 relaxation, with a search for lower states, in our DFT code, 10 runs (54 to 55 atoms): 53 to 545 s each on 8 vCPUs (AMD EPYC, Intel Xeon).", "HSE06 band edges of the host in our DFT code (2 atoms): 23 s on 16 vCPUs (Intel Xeon).", "DD-RSH-CAM single point, with a search for lower states, in our DFT code, 2 runs (54 to 55 atoms): 104 to 457 s each on 8 vCPUs (Intel Xeon).", "DD-RSH-CAM relaxation, with a search for lower states, in our DFT code, 10 runs (54 to 55 atoms): 136 to 709 s each on 8 vCPUs (AMD EPYC, Intel Xeon).", "DD-RSH-CAM band edges of the host in our DFT code (2 atoms): 28 s on 16 vCPUs (Intel Xeon).", "HSE06 single point of a reference in our DFT code (1 atoms): 9 s on 8 vCPUs (AMD EPYC).", "r²SCAN single point, with a search for lower states, in our DFT code, 4 runs (54 to 55 atoms): 49 to 88 s each on 8 vCPUs (AMD EPYC, Intel Xeon).", "r²SCAN single point of a reference in our DFT code (1 atoms): 3 s on 8 vCPUs (AMD EPYC).", "G₀W₀ of the host in our DFT code (2 atoms): 11 s on 16 vCPUs (AMD EPYC).", "G₀W₀ of a doped supercell in our DFT code, 2 runs (55 atoms): 40 to 43 s each on 16 vCPUs (AMD EPYC)."]}